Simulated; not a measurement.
{"property": "segregation of a dopant, solute or vacancy to a planar fault", "host": "Rh", "host_structure": "fcc", "fault": "coherent twin boundary on (1 1 1)", "guest": "Cr on a site of Rh", "series": ["Guests on sites of Rh at the coherent twin boundary on (1 1 1) in fcc Rh"], "definition": "A segregation energy is that of the cell with the guest at a site, less that with it at the reference, 8.8 Å from the fault's middle. A negative one means that the fault binds the guest.", "method": "r²SCAN, with plane waves and PAW, in a fixed periodic cell of 192 sites, in which the faults lie 18 Å apart and the guest 9.3 Å from its images. The learned potential PET-MAD, which knows no charge, relaxed 15 starts, with the guest or its neighbours pushed off each site. r²SCAN relaxed every atom, from each ideal site, keeping each start's symmetry. The plane waves faded out smoothly about a cutoff of 480 eV, with Gaussian smearing of 0.2 eV, and energies are taken to zero width. It was relaxed on 4×4×1 k-points, and its energy is on 7×7×2. The DFT code's search for lower electronic states ran on each final structure, on the coarser mesh, and included magnetic ones. PBEsol and RPBE repeated the main sites as single points on r²SCAN's structures, at 390 and 390 eV. The structures were scaled by 0.995 for PBEsol and 1.014 for RPBE, which brings the pure host to that functional's own volume. There is no spin–orbit coupling, and no vibration or temperature. Neighbours are listed out to 3.28 Å, or to 1.22 times the nearest one's distance if that is more.", "known_errors": "No segregation energy has been checked directly. The changes that they imply in an intrinsic fault's energy missed their check against four measured alloys of Cu and Ag, with 5 to 10% of solute: all fell, as measured, but the median error was 75% (8 mJ/m²), and the three of Cu fell too far. Wider or longer cells, or denser k-meshes, moved the energies of ten substitutional solutes in nonmagnetic elemental metals by 0.005 eV (5%) on average, and at most by 0.02. Larger cells weren't tried in compounds. A search with three times the starts and no symmetry changed one of 13 cases drawn at random, none of them an interstitial, by over 0.01 eV. That was Ni in TiN, by 0.06, which can leave its site in several directions. A metal's expansion is an estimate, corrected by the finer mesh's stress and a guessed stiffness, and can differ by 0.05 Å from its relaxed structure's.", "doubts": ["Some of these results are doubtful; see the notes after them."], "segregation_energy_on_the_site_nearest_the_fault's_middle_eV": {"r2SCAN": -0.006, "PBEsol": -0.056, "RPBE": -0.022}, "agreement": "A method is within 0.01 of zero, so the sign is unsure. They span 0.05, or 179% of their mean size.", "lowest_site_near_the_fault": {"height_ang": -2.2, "segregation_energy_eV": {"r2SCAN": -0.068, "PBEsol": -0.069, "RPBE": -0.058}}, "sites": [{"height_ang": 0.0, "segregation_energy_eV": {"r2SCAN": -0.006, "PBEsol": -0.056, "RPBE": -0.022}, "r2SCAN": {"without_the_guest": {"stacking": "hexagonal", "neighbours_ang": "6 Rh at 2.688, 6 Rh at 2.693", "bader_charge_e": -0.01}, "neighbours_ang": "12 Rh at 2.669", "move_off_the_site_ang": 0.0, "bader_charge_e": 1.0, "moment_muB": 2.53, "segregation_on_the_coarser_mesh_eV": -0.014}}, {"height_ang": -2.2, "segregation_energy_eV": {"r2SCAN": -0.068, "PBEsol": -0.069, "RPBE": -0.058}, "r2SCAN": {"without_the_guest": {"stacking": "cubic", "neighbours_ang": "3 Rh at 2.682, 6 Rh at 2.688, 3 Rh at 2.693", "bader_charge_e": 0.01}, "neighbours_ang": "9 Rh at 2.665, 3 Rh at 2.675", "move_off_the_site_ang": 0.02, "bader_charge_e": 1.02, "moment_muB": 2.49, "segregation_on_the_coarser_mesh_eV": -0.081}}, {"height_ang": -4.39, "segregation_energy_eV": {"r2SCAN": -0.015}, "r2SCAN": {"without_the_guest": {"stacking": "cubic", "neighbours_ang": "3 Rh at 2.682, 9 Rh at 2.688", "bader_charge_e": 0.0}, "neighbours_ang": "3 Rh at 2.660, 9 Rh at 2.667", "move_off_the_site_ang": 0.0, "bader_charge_e": 1.02, "moment_muB": 2.47, "segregation_on_the_coarser_mesh_eV": -0.019}}, {"height_ang": -6.58, "segregation_energy_eV": {"r2SCAN": 0.006}, "r2SCAN": {"without_the_guest": {"stacking": "cubic", "neighbours_ang": "12 Rh at 2.688", "bader_charge_e": 0.0}, "neighbours_ang": "9 Rh at 2.667, 3 Rh at 2.672", "move_off_the_site_ang": 0.0, "bader_charge_e": 1.02, "moment_muB": 2.5, "segregation_on_the_coarser_mesh_eV": 0.001}}, {"height_ang": -8.78, "role": "the reference", "stands_at_eV": 0.0, "r2SCAN": {"without_the_guest": {"stacking": "cubic", "neighbours_ang": "12 Rh at 2.688", "bader_charge_e": 0.0}, "neighbours_ang": "12 Rh at 2.668", "move_off_the_site_ang": 0.0, "bader_charge_e": 1.02, "moment_muB": 2.5}}], "change_in_the_fault's_energy_for_each_percent_of_those_sites_mJ_per_m2": {"about": "It's an estimate for dilute guests spread at random, with no segregation. One part sums the energies on the 5 atomic planes of Rh nearest the fault, and is uncertain by about 0.8, from the reference alone. The other is from the fault's own stress, as each per cent changes the lattice by −0.018%, taken as alike along all axes.", "r2SCAN": -4.3, "its_parts": {"from_the_sites": -4.4, "from_the_lattice": 0.1}}, "relaxation_volume_at_the_reference_from_the_cell's_pressure_r2SCAN_ang3": -0.7, "clean_fault_r2SCAN": {"energy_mJ_per_m2": 118, "expansion_along_the_normal_ang": 0.0, "volume_for_each_site_ang3": 13.73}, "perfect_crystal_r2SCAN": {"space_group": "Fm-3m (225)", "unstrained_cell_to_which_the_indices_refer": {"a_ang": 3.801, "b_ang": 3.801, "c_ang": 3.801, "alpha": 90.0, "beta": 90.0, "gamma": 90.0}, "bulk_modulus_at_fixed_shape_and_sites_GPa": 281}, "structures_r2SCAN": {"about": "The atoms are those nearest the guest, in Å from it, with z along the fault's normal.", "cell_ang": [[8.063, -4.655, 0.0], [0.0, 9.311, 0.0], [0.0, 0.0, 35.118]], "at_a_height_of_0.0_ang": ["Cr 0.000 0.000 0.000", "Rh -1.334 0.770 -2.180", "Rh 1.332 2.313 0.000", "Rh -1.334 0.770 2.180", "Rh 0.000 -1.540 -2.180", "Rh 2.669 -0.003 0.000", "Rh 0.000 -1.540 2.180", "Rh 1.334 0.770 -2.180", "Rh 1.334 0.770 2.180", "Rh -1.337 -2.310 0.000", "Rh 1.337 -2.310 0.000", "Rh -2.669 -0.003 0.000", "Rh -1.332 2.313 0.000", "Rh -2.687 -1.551 -2.197", "Rh -2.687 -1.551 2.197", "Rh 2.687 -1.551 -2.197", "Rh 2.687 -1.551 2.197", "Rh 0.000 3.103 -2.197", "Rh 0.000 3.103 2.197", "Rh -1.343 -0.775 -4.381", "Rh -1.343 -0.775 4.381", "Rh 0.000 1.550 -4.381", "Rh 0.000 1.550 4.381", "Rh 1.343 -0.775 -4.381", "Rh 1.343 -0.775 4.381", "Rh 4.029 0.776 -2.196", "Rh 4.029 0.776 2.196", "Rh -2.687 3.101 -2.196", "Rh -2.687 3.101 2.196", "Rh -1.342 -3.877 -2.196"], "at_the_reference": ["Cr 0.000 0.000 0.000", "Rh 1.333 2.309 0.000", "Rh 2.666 0.000 0.000", "Rh -1.333 -2.309 0.000", "Rh 1.333 -2.309 0.000", "Rh -2.666 0.000 0.000", "Rh -1.333 2.309 0.000", "Rh 1.334 0.770 -2.180", "Rh -1.334 -0.770 2.180", "Rh 1.334 -0.770 2.180", "Rh 0.000 -1.541 -2.180", "Rh 0.000 1.541 2.180", "Rh -1.334 0.770 -2.180", "Rh 2.686 1.551 2.191", "Rh -2.686 -1.551 -2.191", "Rh 0.000 -3.102 2.191", "Rh 2.686 -1.551 -2.191", "Rh -2.686 1.551 2.191", "Rh 0.000 3.102 -2.191", "Rh 1.342 0.775 4.387", "Rh -4.030 -0.777 2.192", "Rh 2.688 3.102 -2.192", "Rh -2.688 -3.102 2.192", "Rh 4.030 0.777 -2.192", "Rh -1.342 -0.775 -4.387", "Rh -1.342 -3.879 -2.192", "Rh 0.000 -1.550 4.387", "Rh 1.342 -0.775 -4.387", "Rh 2.688 -3.102 2.192", "Rh 1.342 -3.879 -2.192"]}, "notes_on_the_results": {"doubts": ["In PBEsol the largest moments at the main sites are 1.14, 0.75 and 1.07 μB, unlike r²SCAN's, so its energies are of another magnetic state."]}, "run_times": ["r²SCAN relaxation of the perfect crystal, in the DFT code (1 atoms): 13 s on 8 vCPUs (AMD EPYC).", "r²SCAN relaxation of a fault, with single points of it and of the perfect crystal, in the DFT code (16 atoms): 461 s on 16 vCPUs (AMD EPYC).", "a search of a guest's sites and forms on the learned potential PET-MAD (192 atoms): 68 s on 16 vCPUs (Intel Xeon).", "r²SCAN runs of the wide cell without a guest, in the DFT code, 2 runs (192 atoms): 209 to 958 s each on 16 vCPUs (AMD EPYC, Intel Xeon).", "r²SCAN relaxation and single point of a guest at one site, in the DFT code, 4 runs (192 atoms): 1,112 to 3,907 s each on 32 vCPUs (AMD EPYC, Intel Xeon).", "r²SCAN relaxation and single point of a guest at one site, in the DFT code (192 atoms): 3,968 s on 16 vCPUs (Intel Xeon).", "PBEsol search for the perfect crystal's volume, in the DFT code (1 atoms): 7 s on 8 vCPUs (AMD EPYC).", "PBEsol single points on r²SCAN's structures, in the DFT code (192 atoms): 1,308 s on 16 vCPUs (Intel Xeon).", "PBEsol single points on r²SCAN's structures, in the DFT code, 2 runs (192 atoms): 907 to 1,446 s each on 32 vCPUs (AMD EPYC).", "RPBE search for the perfect crystal's volume, in the DFT code (1 atoms): 8 s on 8 vCPUs (AMD EPYC).", "RPBE single points on r²SCAN's structures, in the DFT code, 2 runs (192 atoms): 1,076 to 2,124 s each on 16 vCPUs (AMD EPYC 9755, Intel Xeon 6975P-C).", "RPBE single points on r²SCAN's structures, in the DFT code (192 atoms): 1,929 s on 32 vCPUs (AMD EPYC 9755)."]}